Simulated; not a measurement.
{"formula": "Na2FeSn(PO4)3", "space_group": "C2", "property": "orbital make-up of the electronic states", "method": {"name": "r²SCAN+U (U = 2.5 eV on Fe), with Löwdin's projections of the states", "program": "our DFT code", "known_error": "In our tests on eleven compounds of Cr to Ni, VASP's U, which acts on other orbitals than our DFT code's, gave the d states 1 to 9 points more of the valence edge, in one made the lowest empty state another band's, and moved the d states' centre up by up to 0.4 eV and the anion's p down by up to 0.6 in the five where those were compared, while another choice of orbitals often changes a share by 10 to 60% of itself."}, "notes": ["Our DFT code projects the states on free atoms' orbitals, made orthogonal by Löwdin's method, and our own script averages over energy, so counts and shares are approximate.", "A shell's centre is the mean energy of the middle 80% of its filled states, over all its element's atoms, and its marks are the means around their 10% and 90% points. Its count includes its share of the bonds, so a formally empty shell has one too.", "What a shell has below the lowest energy that is counted, as in the 2s bands of N, O and F, is left out, so its count can be short.", "Energies are from the valence-band top, and states are counted down to −12 eV, or −17 for Sn 5s. A shell may have gaps between its marks, so its centre is a mean and needn't be a level. Weight in a distant band can pull a mark far out, and the centre too.", "The U lowers the filled states of the shell that it acts on and raises the empty ones, so these figures depend on its size.", "The shares of the highest filled and the lowest empty state are means over any states that are degenerate with them. Those within 0.3 eV can differ, since a flatter band nearby can outweigh that state.", "The rest of the states lies in shells that aren't named, such as most elements' outer s, or in no orbital, as between the atoms. Most metals' empty p shells aren't projected on, so their neighbours' counts and shares take in part of that weight.", "These states are calculated without spin–orbit coupling, which would split Sn 5p.", "The remaining notes are on the crystal's structure and ground state.", "In our tests on oxides, the gap in r²SCAN with a U missed measured ones by 0.5 eV on average, and was about as often too wide as too narrow.", "r²SCAN+U can choose the wrong magnetic order, or give one to a crystal that really has none."], "structure": {"cell": {"a": 15.083, "b": 8.716, "c": 8.894, "beta": 124.87}, "sites": [["Na", "4c", 0.1816, 0, -0.0075], ["Na", "4c", 0.2331, 0.6741, 0.24], ["Fe", "4c", 0.099, 0.6784, 0.7984], ["Sn", "4c", 0.1095, 0.1832, 0.3204], ["P", "2a", 0, 0.8883, 0], ["P", "2b", 0, 0.9733, 0.5], ["P", "4c", 0.1472, 0.3317, 0.0048], ["P", "4c", 0.149, 0.5314, 0.514], ["O", "4c", 0.0402, 0.5888, 0.3543], ["O", "4c", 0.0465, 0.2504, 0.844], ["O", "4c", 0.0682, 0.8783, 0.675], ["O", "4c", 0.0783, 0.9908, 0.1669], ["O", "4c", 0.0742, 0.7912, 0.9739], ["O", "4c", 0.0811, 0.0754, 0.4926], ["O", "4c", 0.1564, 0.3049, 0.1838], ["O", "4c", 0.1507, 0.5051, 0.9851], ["O", "4c", 0.1576, 0.3555, 0.5065], ["O", "4c", 0.1699, 0.5673, 0.6997], ["O", "4c", 0.236, 0.6074, 0.4981], ["O", "4c", 0.2417, 0.2586, 0.009]], "relaxed_in": "r²SCAN+U (U = 2.5 eV on Fe)", "starting_structure": "a calculated one from the Materials Project"}, "values": {"filled_shells": {"Fe 3d": {"electrons_per_atom": 5.6, "centre_eV": -5.74, "lower_mark_eV": -7.7, "upper_mark_eV": -1.9}, "Sn 5s": {"electrons_per_atom": 0.6, "centre_eV": -8.51, "lower_mark_eV": -9.9, "upper_mark_eV": -3.7}, "Sn 5p": {"electrons_per_atom": 0.9, "centre_eV": -5.94, "lower_mark_eV": -8.5, "upper_mark_eV": -2.5}, "P 3p": {"electrons_per_atom": 1.0, "centre_eV": -5.11, "lower_mark_eV": -7.0, "upper_mark_eV": -2.6}, "O 2p": {"electrons_per_atom": 5.1, "centre_eV": -2.83, "lower_mark_eV": -6.8, "upper_mark_eV": -0.6}}, "shares_within_0.3_eV_of_the_valence_band_top_percent": {"O 2p": 98, "Fe 3d": 1, "the rest": 1}, "shares_within_0.3_eV_of_the_conduction_band_bottom_percent": {"Fe 3d": 90, "O 2p": 8, "P 3p": 1, "the rest": 1}, "shares_of_the_highest_filled_state_percent": {"O 2p": 99, "the rest": 1}, "shares_of_the_lowest_empty_state_percent": {"Fe 3d": 90, "O 2p": 8, "P 3p": 1, "the rest": 2}}, "ground_state": {"method": "r²SCAN+U", "program": "our DFT code", "energy_above_hull_meV_per_atom": 2, "magnetic_order": "antiferromagnetic"}, "run_times": {"this_property": ["Our DFT code, r²SCAN+U single point with density of states (38 atoms, 4×4×4 k-mesh, 9×9×9 k-mesh for the density of states, spin-polarised): 23 min on 16 vCPUs (Intel Xeon)."]}}